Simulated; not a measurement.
{"formula": "CuSn", "space_group": "Pnma", "property": "optical response and colour of a metal", "method": {"name": "r²SCAN", "program": "dft", "known_error": "In our tests on 21 metals, its reflectance near 633 nm missed the measured one by 4 percentage points in the median, but by 19 to 28 in copper, TiN and AuAl₂, and in an earlier test by 38 in VN."}, "notes": ["The spectrum is that of independent particles, without local fields or spin–orbit coupling. The free electrons' damping isn't calculated, but taken as 0.1 eV. The transitions between bands are smeared by 0.1 eV, and their lifetimes, which would smooth peaks and dips, are left out.", "A reflectance is a flat surface's at normal incidence, and the colour is that of its mirror reflection in daylight. They and ε are means over polarisations. The film is free-standing and has that mean ε, and the sunlight is AM1.5G. The sphere is far smaller than the wavelength, and a value for a range is a mean over photon energy. The dip is the lowest clear local minimum from 390 to 750 nm, and its place is only rough.", "r²SCAN puts the filled d bands of Cu too high, so any transitions from them begin too low, in a true metal by some tenths of an eV.", "The lowest plasmon is taken as the first energy at which ε₁ rises through zero with an ε₂ under 2, or under 5 if that zero is sharp. The strongest peak of energy loss can lie far higher. Over 8 eV ε₁ often grazes zero, so the plasmon can be many eV wide, and another zero could have counted. Its energy hasn't been tested against measurement.", "The remaining notes are on the crystal's structure and ground state.", "r²SCAN puts grey tin, the reference for Sn, about 0.1 eV per atom too far below white tin, the metal (against the real difference in Mehl et al., arXiv:2010.07168). So a metal's formation energy can be about 0.1 eV too high for each Sn atom, as our fit to measured intermetallics also finds, with a wide scatter. That changes its energy above the hull only where elemental Sn is a competing phase."], "caution": "The crystal's structure or ground state is in some doubt; see the notes after the results.", "values": {"unscreened_plasma_energy_of_free_electrons_eV": 7.02, "least_unscreened_plasma_energy_over_polarisations_eV": 5.85, "polarisation_of_plasmon_and_onset": "along a", "lowest_plasmon_eV": 13.58, "interband_onset_eV": null, "reflectance_percent": {"450 nm": 72, "550 nm": 76, "633 nm": 73, "650 nm": 72}, "permittivity_at_633_nm": {"ε1": -17, "ε2": 29}, "dip_in_reflectance": {"wavelength_nm": 670, "reflectance_percent": 72}, "interband_ε2": {"0.5 eV": 101, "0.75 eV": 60, "1 eV": 48, "1.25 eV": 44, "1.5 eV": 34, "2 eV": 29, "3 eV": 12, "5 eV": 5.1}, "plasmonic_quality_−ε1/ε2_at_633_nm": 0.59, "colour_CIELAB": {"L*": 89, "a*": -3, "b*": 2, "C*": 3}, "sunlight_absorbed_by_an_opaque_piece_percent": 24, "daylight_through_a_10_nm_film_percent": 14, "width_of_hyperbolic_range_eV": 0.0, "absorption_of_a_small_sphere_in_water_um2_per_um3": {"400 to 700 nm": 10, "700 to 1350 nm": 2.7}, "mean_interband_ε2_from_800_to_2500_nm": 54}, "structure": {"cell": {"a": 6.883, "b": 4.306, "c": 5.025}, "sites": [["Cu", "4c", 0.0004, 0.25, 0.1236], ["Sn", "4c", 0.1523, 0.25, 0.6183]], "relaxed_in": "r²SCAN", "starting_structure": "a calculated one from the Alexandria database"}, "ground_state": {"method": "r²SCAN", "program": "dft", "energy_above_hull_meV_per_atom": 113, "magnetic_order": "none"}, "notes_on_the_results": {"notes": ["The free electrons' plasma energy is 7.02 eV (7.8 along a, 7.3 along b and 5.9 along c). The plasmon is given for light polarised along a, where the crystal conducts best. With the transitions between bands, the lowest plasmon lies at 13.58 eV, where that polarisation's ε₁ rises through zero and ε₂, with the free electrons' part, is 0.51.", "For light polarised along a, the ε₂ of the transitions between bands is already over 1 at 0.3 eV, the lowest energy that is looked at, so no onset is given. A clear window, in which it stays under 1 just above the plasmon, is looked for only where the plasmon lies under 5 eV.", "At 633 nm, by axis, ε is −26 + 26i along a, −20 + 27i along b and −6.5 + 36i along c. Depending on the polarisation, it reflects 78% along a, 74% along b and 66% along c, a contrast of 12 points.", "The absorption of a small sphere of it in water has no strong, clear peak between 0.5 and 5 eV, but rises to 86 μm² per μm³ by 5 eV. The sphere's plasmon needs ε₁ near −3.5 and a small ε₂.", "The remaining notes are on the crystal's structure and ground state.", "Another structure of this formula, one from the Materials Project in space group P6_3/mmc, lies 101 meV per atom below the crystal."]}, "run_times": {"this_property": ["r²SCAN single point with independent-particle optics (8 atoms, 400 k-points, 200-point k-mesh for the optics, 112 bands, k·p interpolation between the k-points): 2.0 min on 4 vCPUs (Intel Xeon)."]}}